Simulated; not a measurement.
{"material": "amorphous SiZrO₄ on InP", "family": "amorphous insulators on silicon, germanium and other cubic channels", "design": {"channel": "InP", "host": "Si", "guest": "Zr", "share": 0.5, "nitrogen": 0}, "what": "band alignment of amorphous SiZrO₄ and InP(001), as the mean of 10 stacks", "method": "A stack is periodic, with two abrupt interfaces on InP(001), and has no native oxide, interlayer, hydrogen or fixed charge. Both of the channel's faces end in In. The insulator has just enough extra anions to take the electrons of the faces' cut bonds. The insulator was melted and quenched between the faces by the learned potential PET-MAD, with every mass set to 25 u, under restraints that keep the channel whole, its back bonds free of anions, the anions apart and the film unpolarised. Then r²SCAN relaxed it for up to about eight steps at one k-point, with the channel's inner planes held, and lined up the two sides by the potentials at their atoms. The insulator's edges are medians over 6 cells of the glass alone, which PET-MAD quenched and r²SCAN relaxed. They are from PBE0 with 1/ε∞ of exact exchange, in one snapshot of PET-MAD's zero-point and 300 K vibrations. The channel's edges are HSE06's at r²SCAN's lattice, with the valence edge raised as spin–orbit coupling raises r²SCAN's. The code is our DFT code, but for the channel's lattice and spin–orbit shift and the glass's ε∞, which are VASP's. The optical permittivity is from r²SCAN in VASP.", "check_against_measurements": {"summary": "This method failed its check, against internal photoemission from one group on 12 channels and photoemission from seven groups on silicon. Between channels, a change in the insulator's conduction edge over the channel's valence edge was 0.68 eV off (root mean square), where 0.5 was allowed and predicting no change gives 0.70. A change of insulator was 0.69 eV off for electrons, against 0.64, and 0.87 for holes, against 0.92. Without silica, both were about twice as far off as predicting no change. Against internal photoemission, the conduction edges of insulators other than silica lay 0.5 eV too low on silicon, on average, and 0.5 eV too high on germanium. Barriers for holes were 0.7 eV too high on average, and Al₂O₃'s and HfO₂'s on silicon 0.9 to 2.3 eV too high. Nine of the alloy channels weren't compared, SiGe among them. The channel's gap, which the barrier for electrons subtracts, is unchecked, as are the density, the permittivity and the bonds.", "properties": {}}, "caveats": ["The potential feels no long-range field, and it sets where the ions near the interface end up, and so the interface's dipole. Melting eight pairs again in r²SCAN moved their mean barriers by up to 0.7 eV, and the standard errors leave that out.", "A stack has a gap if r²SCAN gives it over 0.3 eV at its one k-point. The others are averaged in, and the mean is unsound if they are the majority.", "By our own rule, a cell is partly crystallised if its cations' strongest Bragg peak is over half a perfect crystal's. Glassy ones have 0.15 to 0.4 of it, and some lie between.", "The hybrid's gaps of these glasses can miss those of real films by about 2 eV either way. Silica's is 9.9 eV against a measured 8.9 (Afanas'ev and Stesmans, 2000)."], "percent_of_stacks_with_a_gap": 100.0, "channel_gap_ev": 1.329, "values": {"electron_barrier_ev": 2.894, "hole_barrier_ev": 3.085, "insulator_gap_ev": 7.308, "density_g_cm3": 3.39, "optical_permittivity": 2.972}, "standard_errors_of_sampling": {"electron_barrier_ev": 0.154, "hole_barrier_ev": 0.154, "insulator_gap_ev": 0.069, "density_g_cm3": 0.049, "optical_permittivity": 0.041}, "standard_deviation_between_stacks_ev": 0.465, "with_the_glass_edges_from": {"r2scan": {"electron_barrier_ev": 1.913, "hole_barrier_ev": 1.494}, "hse06": {"electron_barrier_ev": 2.272, "hole_barrier_ev": 2.264}, "dielectric_dependent_pbe0_at_rest": {"electron_barrier_ev": 2.957, "hole_barrier_ev": 3.211}}, "partly_crystallised_but_counted_with_the_rest": {"stacks": "0 of 10", "cells_of_the_glass": "0 of 6"}, "definitions": "The barrier for holes is the channel's valence edge less the insulator's, and that for electrons is the insulator's conduction edge less the channel's. By our own rule, the glass's valence edge passes over one filled level for every 20 anions, which in oxides usually puts it 0.2 to 0.7 eV under the highest, and with nitrogen can put it further. Its conduction edge passes over up to as many empty levels that are spread over fewer than ten atoms.", "run_times": ["r²SCAN and HSE06 on the channel's crystal in our DFT code (8 atoms): 28 s on 16 vCPUs (AMD EPYC).", "melt, quench and vibrations of the glass with PET-MAD, 6 runs (108 atoms): 3,154 to 3,234 s each on 4 vCPUs (AMD EPYC).", "r²SCAN relaxation of the glass in our DFT code, 6 runs (108 atoms): 109 to 678 s each on 16 vCPUs (AMD EPYC, Intel Xeon).", "levels of the glass in our DFT code, once with HSE06 and twice with dielectric-dependent PBE0, 6 runs (108 atoms): 219 to 726 s each on 16 vCPUs (AMD EPYC, Intel Xeon).", "melt and quench of the insulator on the channel with PET-MAD, 10 runs (250 atoms): 702 to 1,395 s each on 16 vCPUs (AMD EPYC, Intel Xeon).", "r²SCAN relaxation of the stack in our DFT code, 10 runs (250 atoms): 202 to 518 s each on 16 vCPUs (AMD EPYC, Intel Xeon)."]}